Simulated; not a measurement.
{"formula": "ZrReSi", "space_group": "P-62m", "property": "orbital make-up of the electronic states", "method": {"name": "r²SCAN, with Löwdin's projections of the states", "program": "our DFT code", "known_error": "In our tests on 61 crystals, our DFT code and VASP agreed within 0.05 eV on a centre and 1 point on a share nine times in ten, but another choice of orbitals often changes a share by 10 to 60% of itself, and typically moves a centre by 0.1 eV, or by 0.3 for an early metal's d and 0.7 for a metal's p."}, "notes": ["Our DFT code projects the states on free atoms' orbitals, made orthogonal by Löwdin's method, and our own script averages over energy, so counts and shares are approximate.", "A shell's centre is the mean energy of the middle 80% of its filled states, over all its element's atoms, and its marks are the means around their 10% and 90% points. Its count includes its share of the bonds, so a formally empty shell has one too.", "Energies are from the Fermi level, and states are counted down to −12 eV, or −17 for Zr 4d and Si 3p. A shell may have gaps between its marks, so its centre is a mean and needn't be a level. Weight in a distant band can pull a mark far out, and the centre too.", "Densities of states are of both spins, and are converged to about 5%, except beside narrow peaks and in dips. Those at the Fermi level are averaged over about 0.1 eV, so beside a steep edge they take in its tail.", "The rest of the states lies in shells that aren't named, such as most elements' outer s, or in no orbital, as between the atoms. Most metals' empty p shells aren't projected on, so their neighbours' counts and shares take in part of that weight.", "These states are calculated without spin–orbit coupling, which would split Re 5d."], "structure": {"cell": {"a": 6.972, "c": 3.423}, "sites": [["Zr", "3f", 0.4035, 0, 0], ["Re", "3g", 0.7461, 0, 0.5], ["Si", "1a", 0, 0, 0], ["Si", "2d", "1/3", "2/3", 0.5]], "relaxed_in": "r²SCAN", "starting_structure": "a calculated one from the Materials Project"}, "values": {"filled_shells": {"Zr 4d": {"electrons_per_atom": 3.1, "centre_eV": -2.55, "lower_mark_eV": -6.3, "upper_mark_eV": -0.7}, "Re 5d": {"electrons_per_atom": 6.2, "centre_eV": -2.29, "lower_mark_eV": -5.0, "upper_mark_eV": -0.6}, "Si 3p": {"electrons_per_atom": 2.9, "centre_eV": -3.57, "lower_mark_eV": -5.8, "upper_mark_eV": -1.3}}, "states_at_the_fermi_level_per_eV_per_atom": 0.24, "mean_states_per_eV_per_atom_in_ranges_from_the_fermi_level": {"−1.5 to 0 eV": 0.74, "−0.3 to 0 eV": 0.34, "0 to 0.3 eV": 0.19, "0 to 1.5 eV": 0.24}, "shares_at_the_fermi_level_percent": {"Re 5d": 54, "Zr 4d": 29, "Si 3p": 10, "the rest": 8}, "states_at_the_fermi_level_per_eV_per_atom_of_its_element": {"Zr 4d": 0.21, "Re 5d": 0.39, "Si 3p": 0.069}}, "ground_state": {"method": "r²SCAN", "program": "our DFT code", "energy_above_hull_meV_per_atom": 0, "magnetic_order": "none"}, "notes_on_the_results": {"notes": ["Within 1.5 eV of the Fermi level the density of states, per eV and atom and averaged over about 0.1 eV, is highest (1.19) at −0.75 eV. It stays above half of that from −2.58 to −0.43 eV, which reaches beyond those 1.5 eV. Within 1.5 eV of the Fermi level it is lowest (0.095) at +0.60 eV."]}, "run_times": {"this_property": ["Our DFT code, r²SCAN single point with density of states (9 atoms, 360 k-points, 2,299-point k-mesh for the density of states): 58 s on 4 vCPUs (AMD EPYC)."]}}